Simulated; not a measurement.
{"material": "amorphous Hf₀.₉Al₀.₁O₁.₁₉N₀.₅₁ on 4H-SiC", "family": "amorphous insulators on GaN and silicon carbide", "design": {"channel": "4H-SiC", "host": "Hf", "guest": "Al", "share": 0.1, "nitrogen": 0.3}, "what": "one periodic stack of partly crystallised Hf₀.₉Al₀.₁O₁.₁₉N₀.₅₁ and 4H-SiC(0001), with two interfaces", "formula": "Al4Hf33C120H24N22O51Si120", "method": "Quenched from the melt with the learned potential PET-MAD, and partly relaxed in r²SCAN with the channel's inner planes held. The barriers use this stack's line-up, HSE06 edges for the channel, and dielectric-dependent PBE0 edges for the vibrating glass. The channel is two mirrored halves, whose backs are capped with hydrogen and face each other across a gap.", "check_against_measurements": {"summary": "Barriers for holes were compared with 18 photoemission values from three groups, mostly of simple oxides on GaN. A change of insulator within one group's values was 0.63 eV off, against 1.03 eV for predicting no change, but among the metal oxides alone it was hardly better than predicting no change. Barriers for electrons failed the same check (1.6 eV off, no better than no change), and oxynitrides, the interface's own dipole and the other properties are unchecked.", "properties": {"barrier for holes": {"bar": "missed, with an error in a change of 0.63 eV, where 0.5 was allowed and predicting no change gives 1.03", "least_change_taken_as_resolved": "0.65 eV"}}, "failed": {"barrier for electrons": "an error in a change of 1.63 eV, against a bar of 0.50 and 1.60 for predicting no change"}}, "known_limit": "Against 12 measured cases on GaN and SiC, ten of this method's conduction edges were within about 0.8 eV, as often high as low. MgO's was about 3 eV too low, and that of an oxide of Al and Ti 1.5 eV too high. So a change in the barrier for electrons between insulators was no better than predicting none.", "caveats": ["By our own rule, a cell is partly crystallised if its cations' strongest Bragg peak is over half a perfect crystal's. Glassy ones have 0.15 to 0.4 of it, and some lie between.", "The hybrid's gaps of these glasses can miss those of real films by about 2 eV either way. Silica's is 9.9 eV against a measured 8.9 (Afanas'ev and Stesmans, 2000), and MgO's barriers on GaN are 2.3 eV for holes and 0.1 for electrons, against a measured 1.2 and 2.8 (Supardan and colleagues, 2019)."], "against_photoemission": "This very pair wasn't compared. In the check's HfO₂ on 4H-SiC, the insulator's conduction edge over the channel's valence edge is 0.23 eV above one group's measured value, and the barrier for holes is 0.57 eV above one group's measured value. Nitrogen moves the valence edge, and this design may miss by another amount.", "quench_ps": 13.8, "partly_crystallised": true, "strongest_bragg_peak_of_the_cations": 0.577, "barriers_ev": {"electrons": 0.183, "holes": 1.058}, "r2scan_gap_at_one_k_point_ev": 2.842, "largest_force_left_ev_angstrom": 0.197, "structure_from_learned_potential": {"lattice_angstrom": [[9.228, 5.328, 0.0], [-9.228, 5.328, 0.0], [0.0, 0.0, 43.747]], "sites_fractional": [["Si", 0.0033, 0.5041, 0.6253], ["Si", 0.1692, 0.835, 0.628], ["Si", 0.0021, 0.0038, 0.6277], ["Si", 0.1732, 0.3352, 0.6274], ["Si", 0.3375, 0.6673, 0.6263], ["Si", 0.3359, 0.1667, 0.6263], ["Si", 0.5042, 0.5016, 0.6271], ["Si", 0.6698, 0.8379, 0.6277], ["Si", 0.5016, 0.0035, 0.6262], ["Si", 0.6735, 0.3387, 0.6235], ["Si", 0.8353, 0.6689, 0.6265], ["Si", 0.8373, 0.1695, 0.6275], ["C", 0.1716, 0.6702, 0.6126], ["C", 0.3339, 0.0001, 0.6122], ["C", 0.1684, 0.1675, 0.6125], ["C", 0.3372, 0.5013, 0.6123], ["C", 0.503, 0.8354, 0.6126], ["C", 0.5026, 0.3348, 0.6122], ["C", 0.6689, 0.6706, 0.613], ["C", 0.8357, 0.0021, 0.613], ["C", 0.6708, 0.1688, 0.6117], ["C", 0.8386, 0.5059, 0.6107], ["C", 0.0027, 0.8368, 0.6136], ["C", 0.0043, 0.3353, 0.6127], ["Si", 0.1678, 0.6676, 0.5691], ["Si", 0.333, 0.9997, 0.569], ["Si", 0.1665, 0.1666, 0.5692], ["Si", 0.3338, 0.5, 0.5691], ["Si", 0.5006, 0.8335, 0.5691], ["Si", 0.4999, 0.3335, 0.5688], ["Si", 0.6668, 0.6676, 0.5693], ["Si", 0.8336, 0.0002, 0.5693], ["Si", 0.6675, 0.1667, 0.5687], ["Si", 0.8344, 0.5013, 0.5682], ["Si", 0.0007, 0.8343, 0.5695], ["Si", 0.0006, 0.3333, 0.5692], ["C", 0.1667, 0.5, 0.5546], ["C", 0.3333, 0.8333, 0.5546], ["C", 0.1667, 1.0, 0.5546], ["C", 0.3333, 0.3333, 0.5546], ["C", 0.5, 0.6667, 0.5546], ["C", 0.5, 0.1667, 0.5546], ["C", 0.6667, 0.5, 0.5546], ["C", 0.8333, 0.8333, 0.5546], ["C", 0.6667, 1.0, 0.5546], ["C", 0.8333, 0.3333, 0.5546], ["C", 0.0, 0.6667, 0.5546], ["C", 0.0, 0.1667, 0.5546], ["Si", 0.1667, 0.5, 0.5113], ["Si", 0.3333, 0.8333, 0.5113], ["Si", 0.1667, 1.0, 0.5113], ["Si", 0.3333, 0.3333, 0.5113], ["Si", 0.5, 0.6667, 0.5113], ["Si", 0.5, 0.1667, 0.5113], ["Si", 0.6667, 0.5, 0.5113], ["Si", 0.8333, 0.8333, 0.5113], ["Si", 0.6667, 1.0, 0.5113], ["Si", 0.8333, 0.3333, 0.5113], ["Si", 0.0, 0.6667, 0.5113], ["Si", 0.0, 0.1667, 0.5113], ["C", 0.1667, 0.6667, 0.4969], ["C", 0.3333, 0.0, 0.4969], ["C", 0.1667, 0.1667, 0.4969], ["C", 0.3333, 0.5, 0.4969], ["C", 0.5, 0.8333, 0.4969], ["C", 0.5, 0.3333, 0.4969], ["C", 0.6667, 0.6667, 0.4969], ["C", 0.8333, 0.0, 0.4969], ["C", 0.6667, 0.1667, 0.4969], ["C", 0.8333, 0.5, 0.4969], ["C", 0.0, 0.8333, 0.4969], ["C", 0.0, 0.3333, 0.4969], ["Si", 0.1667, 0.6667, 0.4538], ["Si", 0.3333, 0.0, 0.4538], ["Si", 0.1667, 0.1667, 0.4538], ["Si", 0.3333, 0.5, 0.4538], ["Si", 0.5, 0.8333, 0.4538], ["Si", 0.5, 0.3333, 0.4538], ["Si", 0.6667, 0.6667, 0.4538], ["Si", 0.8333, 0.0, 0.4538], ["Si", 0.6667, 0.1667, 0.4538], ["Si", 0.8333, 0.5, 0.4538], ["Si", 0.0, 0.8333, 0.4538], ["Si", 0.0, 0.3333, 0.4538], ["C", 1.0, 0.5, 0.4395], ["C", 0.1667, 0.8333, 0.4395], ["C", 0.0, 0.0, 0.4395], ["C", 0.1667, 0.3333, 0.4395], ["C", 0.3333, 0.6667, 0.4395], ["C", 0.3333, 0.1667, 0.4395], ["C", 0.5, 0.5, 0.4395], ["C", 0.6667, 0.8333, 0.4395], ["C", 0.5, 1.0, 0.4395], ["C", 0.6667, 0.3333, 0.4395], ["C", 0.8333, 0.6667, 0.4395], ["C", 0.8333, 0.1667, 0.4395], ["Si", 1.0, 0.5, 0.3962], ["Si", 0.1667, 0.8333, 0.3962], ["Si", 0.0, 0.0, 0.3962], ["Si", 0.1667, 0.3333, 0.3962], ["Si", 0.3333, 0.6667, 0.3962], ["Si", 0.3333, 0.1667, 0.3962], ["Si", 0.5, 0.5, 0.3962], ["Si", 0.6667, 0.8333, 0.3962], ["Si", 0.5, 1.0, 0.3962], ["Si", 0.6667, 0.3333, 0.3962], ["Si", 0.8333, 0.6667, 0.3962], ["Si", 0.8333, 0.1667, 0.3962], ["C", 0.1667, 0.6667, 0.3818], ["C", 0.3333, 0.0, 0.3818], ["C", 0.1667, 0.1667, 0.3818], ["C", 0.3333, 0.5, 0.3818], ["C", 0.5, 0.8333, 0.3818], ["C", 0.5, 0.3333, 0.3818], ["C", 0.6667, 0.6667, 0.3818], ["C", 0.8333, 0.0, 0.3818], ["C", 0.6667, 0.1667, 0.3818], ["C", 0.8333, 0.5, 0.3818], ["C", 0.0, 0.8333, 0.3818], ["C", 0.0, 0.3333, 0.3818], ["H", 0.1667, 0.6667, 0.3573], ["H", 0.3333, 0.0, 0.3573], ["H", 0.1667, 0.1667, 0.3573], ["H", 0.3333, 0.5, 0.3573], ["H", 0.5, 0.8333, 0.3573], ["H", 0.5, 0.3333, 0.3573], ["H", 0.6667, 0.6667, 0.3573], ["H", 0.8333, 0.0, 0.3573], ["H", 0.6667, 0.1667, 0.3573], ["H", 0.8333, 0.5, 0.3573], ["H", 0.0, 0.8333, 0.3573], ["H", 0.0, 0.3333, 0.3573], ["Si", 0.9946, 0.4982, 0.0004], ["Si", 0.1615, 0.8336, 0.9982], ["Si", 0.9909, 0.9932, 0.9997], ["Si", 0.1636, 0.3341, 0.0003], ["Si", 0.3262, 0.6665, 0.9984], ["Si", 0.3237, 0.1624, 0.9991], ["Si", 0.4939, 0.4985, 0.9996], ["Si", 0.6591, 0.8306, 0.9999], ["Si", 0.499, 0.9986, 0.9989], ["Si", 0.6617, 0.3308, 0.0016], ["Si", 0.8272, 0.6643, 0.0003], ["Si", 0.8347, 0.1664, 0.0005], ["C", 0.1613, 0.6674, 0.0137], ["C", 0.3305, 0.9992, 0.0122], ["C", 0.1608, 0.1637, 0.0139], ["C", 0.3297, 0.5012, 0.0137], ["C", 0.4939, 0.8322, 0.0142], ["C", 0.4929, 0.3292, 0.0136], ["C", 0.661, 0.6645, 0.0141], ["C", 0.8277, 0.9973, 0.0143], ["C", 0.6648, 0.1651, 0.0138], ["C", 0.8274, 0.4973, 0.0143], ["C", 0.9964, 0.8305, 0.0142], ["C", 0.9978, 0.3335, 0.0147], ["Si", 0.166, 0.6673, 0.0571], ["Si", 0.3327, 0.9996, 0.0569], ["Si", 0.166, 0.1661, 0.0574], ["Si", 0.3329, 0.5008, 0.0572], ["Si", 0.4988, 0.8331, 0.0573], ["Si", 0.4983, 0.3324, 0.0575], ["Si", 0.6655, 0.6664, 0.0574], ["Si", 0.8324, 0.9994, 0.0575], ["Si", 0.6664, 0.166, 0.0576], ["Si", 0.8325, 0.4997, 0.0577], ["Si", 0.9997, 0.8327, 0.0574], ["Si", 0.9999, 0.3335, 0.0577], ["C", 0.1667, 0.5, 0.0718], ["C", 0.3333, 0.8333, 0.0718], ["C", 0.1667, 1.0, 0.0718], ["C", 0.3333, 0.3333, 0.0718], ["C", 0.5, 0.6667, 0.0718], ["C", 0.5, 0.1667, 0.0718], ["C", 0.6667, 0.5, 0.0718], ["C", 0.8333, 0.8333, 0.0718], ["C", 0.6667, 1.0, 0.0718], ["C", 0.8333, 0.3333, 0.0718], ["C", 0.0, 0.6667, 0.0718], ["C", 0.0, 0.1667, 0.0718], ["Si", 0.1667, 0.5, 0.1151], ["Si", 0.3333, 0.8333, 0.1151], ["Si", 0.1667, 1.0, 0.1151], ["Si", 0.3333, 0.3333, 0.1151], ["Si", 0.5, 0.6667, 0.1151], ["Si", 0.5, 0.1667, 0.1151], ["Si", 0.6667, 0.5, 0.1151], ["Si", 0.8333, 0.8333, 0.1151], ["Si", 0.6667, 1.0, 0.1151], ["Si", 0.8333, 0.3333, 0.1151], ["Si", 0.0, 0.6667, 0.1151], ["Si", 0.0, 0.1667, 0.1151], ["C", 0.1667, 0.6667, 0.1295], ["C", 0.3333, 0.0, 0.1295], ["C", 0.1667, 0.1667, 0.1295], ["C", 0.3333, 0.5, 0.1295], ["C", 0.5, 0.8333, 0.1295], ["C", 0.5, 0.3333, 0.1295], ["C", 0.6667, 0.6667, 0.1295], ["C", 0.8333, 0.0, 0.1295], ["C", 0.6667, 0.1667, 0.1295], ["C", 0.8333, 0.5, 0.1295], ["C", 0.0, 0.8333, 0.1295], ["C", 0.0, 0.3333, 0.1295], ["Si", 0.1667, 0.6667, 0.1727], ["Si", 0.3333, 0.0, 0.1727], ["Si", 0.1667, 0.1667, 0.1727], ["Si", 0.3333, 0.5, 0.1727], ["Si", 0.5, 0.8333, 0.1727], ["Si", 0.5, 0.3333, 0.1727], ["Si", 0.6667, 0.6667, 0.1727], ["Si", 0.8333, 0.0, 0.1727], ["Si", 0.6667, 0.1667, 0.1727], ["Si", 0.8333, 0.5, 0.1727], ["Si", 0.0, 0.8333, 0.1727], ["Si", 0.0, 0.3333, 0.1727], ["C", 1.0, 0.5, 0.1869], ["C", 0.1667, 0.8333, 0.1869], ["C", 0.0, 0.0, 0.1869], ["C", 0.1667, 0.3333, 0.1869], ["C", 0.3333, 0.6667, 0.1869], ["C", 0.3333, 0.1667, 0.1869], ["C", 0.5, 0.5, 0.1869], ["C", 0.6667, 0.8333, 0.1869], ["C", 0.5, 1.0, 0.1869], ["C", 0.6667, 0.3333, 0.1869], ["C", 0.8333, 0.6667, 0.1869], ["C", 0.8333, 0.1667, 0.1869], ["Si", 1.0, 0.5, 0.2302], ["Si", 0.1667, 0.8333, 0.2302], ["Si", 0.0, 0.0, 0.2302], ["Si", 0.1667, 0.3333, 0.2302], ["Si", 0.3333, 0.6667, 0.2302], ["Si", 0.3333, 0.1667, 0.2302], ["Si", 0.5, 0.5, 0.2302], ["Si", 0.6667, 0.8333, 0.2302], ["Si", 0.5, 1.0, 0.2302], ["Si", 0.6667, 0.3333, 0.2302], ["Si", 0.8333, 0.6667, 0.2302], ["Si", 0.8333, 0.1667, 0.2302], ["C", 0.1667, 0.6667, 0.2446], ["C", 0.3333, 0.0, 0.2446], ["C", 0.1667, 0.1667, 0.2446], ["C", 0.3333, 0.5, 0.2446], ["C", 0.5, 0.8333, 0.2446], ["C", 0.5, 0.3333, 0.2446], ["C", 0.6667, 0.6667, 0.2446], ["C", 0.8333, 0.0, 0.2446], ["C", 0.6667, 0.1667, 0.2446], ["C", 0.8333, 0.5, 0.2446], ["C", 0.0, 0.8333, 0.2446], ["C", 0.0, 0.3333, 0.2446], ["H", 0.1667, 0.6667, 0.2691], ["H", 0.3333, 0.0, 0.2691], ["H", 0.1667, 0.1667, 0.2691], ["H", 0.3333, 0.5, 0.2691], ["H", 0.5, 0.8333, 0.2691], ["H", 0.5, 0.3333, 0.2691], ["H", 0.6667, 0.6667, 0.2691], ["H", 0.8333, 0.0, 0.2691], ["H", 0.6667, 0.1667, 0.2691], ["H", 0.8333, 0.5, 0.2691], ["H", 0.0, 0.8333, 0.2691], ["H", 0.0, 0.3333, 0.2691], ["O", 0.4885, 0.3999, 0.7919], ["Hf", 0.3657, 0.5028, 0.6952], ["Hf", 0.7036, 0.1883, 0.9354], ["Hf", 0.1343, 0.6443, 0.9347], ["Hf", 0.3136, 0.6754, 0.7546], ["Al", 0.6559, 0.7152, 0.7427], ["N", 0.9799, 0.9824, 0.9611], ["Hf", 0.2912, 0.7535, 0.8683], ["O", 0.1622, 0.8419, 0.9591], ["O", 0.9486, 0.6305, 0.7199], ["O", 0.2865, 0.6105, 0.8368], ["Hf", 0.1397, 0.8075, 0.7101], ["Hf", 0.4913, 0.8108, 0.9341], ["O", 0.7506, 0.4321, 0.7716], ["O", 0.1048, 0.725, 0.8493], ["N", 0.8416, 0.1728, 0.6676], ["N", 0.0609, 0.2599, 0.8444], ["O", 0.8936, 0.0191, 0.795], ["N", 0.1203, 0.6566, 0.7684], ["O", 0.1586, 0.3264, 0.963], ["Hf", 0.0251, 0.9709, 0.7657], ["O", 0.4866, 0.4792, 0.9624], ["N", 0.7366, 0.6103, 0.8431], ["N", 0.486, 0.6871, 0.7237], ["O", 0.6753, 0.0896, 0.794], ["N", 0.331, 0.3298, 0.7246], ["N", 0.5052, 0.0086, 0.6649], ["O", 0.9643, 0.665, 0.9096], ["N", 0.1199, 0.5379, 0.8921], ["O", 0.3264, 0.1597, 0.6636], ["Hf", 0.5378, 0.0157, 0.7598], ["O", 0.5065, 0.503, 0.6646], ["O", 0.4449, 0.9442, 0.8489], ["Al", 0.5677, 0.9313, 0.8216], ["O", 0.8219, 0.6634, 0.9633], ["O", 0.004, 0.5072, 0.6627], ["Al", 0.4151, 0.2997, 0.8703], ["O", 0.0163, 0.1748, 0.7194], ["N", 0.4098, 0.4585, 0.8495], ["N", 0.3163, 0.6742, 0.9593], ["O", 0.9096, 0.9363, 0.8527], ["O", 0.4339, 0.6903, 0.894], ["O", 0.4687, 0.1609, 0.768], ["Hf", 0.4894, 0.8441, 0.6924], ["O", 0.6408, 0.824, 0.9628], ["Hf", 0.9399, 0.4753, 0.7536], ["Hf", 0.1109, 0.7702, 0.804], ["O", 0.8276, 0.6589, 0.6638], ["N", 0.5369, 0.2637, 0.8402], ["Hf", 0.4506, 0.5933, 0.8127], ["O", 0.9984, 0.0139, 0.6664], ["O", 0.8649, 0.4157, 0.8327], ["N", 0.6081, 0.7914, 0.8401], ["O", 0.8255, 0.8737, 0.7341], ["O", 0.627, 0.0087, 0.9068], ["O", 0.2679, 0.1387, 0.8481], ["Hf", 0.7937, 0.796, 0.8172], ["O", 0.6556, 0.5591, 0.7266], ["O", 0.6742, 0.8536, 0.6667], ["Hf", 0.9082, 0.8053, 0.9301], ["O", 0.3006, 0.8438, 0.9112], ["Hf", 0.0955, 0.1585, 0.9362], ["Hf", 0.4993, 0.3338, 0.9362], ["N", 0.767, 0.3167, 0.8972], ["Hf", 0.5877, 0.1549, 0.8713], ["Hf", 0.0231, 0.3652, 0.6886], ["Hf", 0.9242, 0.5112, 0.8767], ["Hf", 0.2146, 0.4344, 0.867], ["Hf", 0.3532, 0.1805, 0.8053], ["O", 0.5131, 0.0055, 0.9603], ["O", 0.2441, 0.2844, 0.8962], ["Hf", 0.663, 0.1767, 0.6887], ["O", 0.9915, 0.5003, 0.9631], ["N", 0.4476, 0.8307, 0.7861], ["Hf", 0.8347, 0.0028, 0.6979], ["O", 0.1645, 0.8296, 0.6657], ["O", 0.2203, 0.9728, 0.7923], ["O", 0.3015, 0.5044, 0.7788], ["O", 0.3438, 0.8507, 0.7244], ["O", 0.9455, 0.1085, 0.9023], ["N", 0.9401, 0.781, 0.789], ["N", 0.1329, 0.9791, 0.7244], ["Hf", 0.7607, 0.9591, 0.8808], ["O", 0.589, 0.2906, 0.7129], ["O", 0.1215, 0.9932, 0.9095], ["Hf", 0.5929, 0.6285, 0.8754], ["Hf", 0.1922, 0.1532, 0.6947], ["O", 0.851, 0.3613, 0.7136], ["Hf", 0.5207, 0.3594, 0.7467], ["Hf", 0.8915, 0.1933, 0.8134], ["O", 0.1834, 0.1847, 0.781], ["Hf", 0.1623, 0.3307, 0.7537], ["O", 0.5474, 0.4431, 0.8979], ["O", 0.6919, 0.3516, 0.6607], ["O", 0.6511, 0.3196, 0.9622], ["Hf", 0.7668, 0.5085, 0.6953], ["O", 0.9774, 0.3208, 0.7751], ["O", 0.6335, 0.6931, 0.7829], ["Al", 0.282, 0.9959, 0.9263], ["O", 0.3519, 0.6672, 0.6647], ["N", 0.7372, 0.7866, 0.9049], ["N", 0.1846, 0.339, 0.6672], ["N", 0.1703, 0.4878, 0.7227], ["Hf", 0.6979, 0.4372, 0.8172], ["N", 0.6558, 0.02, 0.7198], ["O", 0.3131, 0.1581, 0.9589], ["Hf", 0.088, 0.104, 0.8675], ["N", 0.4438, 0.1539, 0.9053], ["O", 0.8425, 0.1761, 0.9626], ["O", 0.7289, 0.0878, 0.8478]]}, "structure_after_r2scan": {"lattice_angstrom": [[9.228, 5.328, 0.0], [-9.228, 5.328, 0.0], [0.0, 0.0, 43.747]], "sites_fractional": [["Si", 0.0037, 0.5046, 0.6255], ["Si", 0.1703, 0.8357, 0.628], ["Si", 0.0026, 0.0038, 0.6275], ["Si", 0.1741, 0.3359, 0.6275], ["Si", 0.3383, 0.668, 0.6265], ["Si", 0.337, 0.1671, 0.6262], ["Si", 0.5052, 0.502, 0.6266], ["Si", 0.67, 0.8377, 0.6277], ["Si", 0.5023, 0.0042, 0.6269], ["Si", 0.6746, 0.3389, 0.6237], ["Si", 0.8358, 0.6689, 0.6265], ["Si", 0.8374, 0.1699, 0.6278], ["C", 0.1719, 0.6704, 0.6128], ["C", 0.3349, 0.0005, 0.6123], ["C", 0.1693, 0.1679, 0.6125], ["C", 0.3379, 0.5021, 0.6123], ["C", 0.5035, 0.8359, 0.6128], ["C", 0.5037, 0.3351, 0.6121], ["C", 0.6699, 0.671, 0.6129], ["C", 0.8361, 0.0024, 0.6131], ["C", 0.6711, 0.1689, 0.6118], ["C", 0.8391, 0.5061, 0.6107], ["C", 0.0035, 0.8369, 0.6136], ["C", 0.0047, 0.3359, 0.6129], ["Si", 0.1679, 0.6676, 0.5692], ["Si", 0.3332, 0.9996, 0.5691], ["Si", 0.1666, 0.1666, 0.5692], ["Si", 0.3338, 0.5002, 0.5691], ["Si", 0.5007, 0.8336, 0.5693], ["Si", 0.5002, 0.3334, 0.5689], ["Si", 0.667, 0.6677, 0.5693], ["Si", 0.8336, 0.0003, 0.5694], ["Si", 0.6676, 0.1666, 0.5689], ["Si", 0.8346, 0.5013, 0.5683], ["Si", 0.0008, 0.8342, 0.5696], ["Si", 0.0006, 0.3333, 0.5693], ["C", 0.1667, 0.5, 0.5546], ["C", 0.3333, 0.8333, 0.5546], ["C", 0.1667, 1.0, 0.5546], ["C", 0.3333, 0.3333, 0.5546], ["C", 0.5, 0.6667, 0.5546], ["C", 0.5, 0.1667, 0.5546], ["C", 0.6667, 0.5, 0.5546], ["C", 0.8333, 0.8333, 0.5546], ["C", 0.6667, 1.0, 0.5546], ["C", 0.8333, 0.3333, 0.5546], ["C", 0.0, 0.6667, 0.5546], ["C", 0.0, 0.1667, 0.5546], ["Si", 0.1667, 0.5, 0.5113], ["Si", 0.3333, 0.8333, 0.5113], ["Si", 0.1667, 1.0, 0.5113], ["Si", 0.3333, 0.3333, 0.5113], ["Si", 0.5, 0.6667, 0.5113], ["Si", 0.5, 0.1667, 0.5113], ["Si", 0.6667, 0.5, 0.5113], ["Si", 0.8333, 0.8333, 0.5113], ["Si", 0.6667, 1.0, 0.5113], ["Si", 0.8333, 0.3333, 0.5113], ["Si", 0.0, 0.6667, 0.5113], ["Si", 0.0, 0.1667, 0.5113], ["C", 0.1667, 0.6667, 0.4969], ["C", 0.3333, 0.0, 0.4969], ["C", 0.1667, 0.1667, 0.4969], ["C", 0.3333, 0.5, 0.4969], ["C", 0.5, 0.8333, 0.4969], ["C", 0.5, 0.3333, 0.4969], ["C", 0.6667, 0.6667, 0.4969], ["C", 0.8333, 0.0, 0.4969], ["C", 0.6667, 0.1667, 0.4969], ["C", 0.8333, 0.5, 0.4969], ["C", 0.0, 0.8333, 0.4969], ["C", 0.0, 0.3333, 0.4969], ["Si", 0.1667, 0.6667, 0.4538], ["Si", 0.3333, 0.0, 0.4538], ["Si", 0.1667, 0.1667, 0.4538], ["Si", 0.3333, 0.5, 0.4538], ["Si", 0.5, 0.8333, 0.4538], ["Si", 0.5, 0.3333, 0.4538], ["Si", 0.6667, 0.6667, 0.4538], ["Si", 0.8333, 0.0, 0.4538], ["Si", 0.6667, 0.1667, 0.4538], ["Si", 0.8333, 0.5, 0.4538], ["Si", 0.0, 0.8333, 0.4538], ["Si", 0.0, 0.3333, 0.4538], ["C", 1.0, 0.5, 0.4395], ["C", 0.1667, 0.8333, 0.4395], ["C", 0.0, 0.0, 0.4395], ["C", 0.1667, 0.3333, 0.4395], ["C", 0.3333, 0.6667, 0.4395], ["C", 0.3333, 0.1667, 0.4395], ["C", 0.5, 0.5, 0.4395], ["C", 0.6667, 0.8333, 0.4395], ["C", 0.5, 1.0, 0.4395], ["C", 0.6667, 0.3333, 0.4395], ["C", 0.8333, 0.6667, 0.4395], ["C", 0.8333, 0.1667, 0.4395], ["Si", 1.0, 0.5, 0.3962], ["Si", 0.1667, 0.8333, 0.3962], ["Si", 0.0, 0.0, 0.3962], ["Si", 0.1667, 0.3333, 0.3962], ["Si", 0.3333, 0.6667, 0.3962], ["Si", 0.3333, 0.1667, 0.3962], ["Si", 0.5, 0.5, 0.3962], ["Si", 0.6667, 0.8333, 0.3962], ["Si", 0.5, 1.0, 0.3962], ["Si", 0.6667, 0.3333, 0.3962], ["Si", 0.8333, 0.6667, 0.3962], ["Si", 0.8333, 0.1667, 0.3962], ["C", 0.1667, 0.6667, 0.3818], ["C", 0.3333, 0.0, 0.3818], ["C", 0.1667, 0.1667, 0.3818], ["C", 0.3333, 0.5, 0.3818], ["C", 0.5, 0.8333, 0.3818], ["C", 0.5, 0.3333, 0.3818], ["C", 0.6667, 0.6667, 0.3818], ["C", 0.8333, 0.0, 0.3818], ["C", 0.6667, 0.1667, 0.3818], ["C", 0.8333, 0.5, 0.3818], ["C", 0.0, 0.8333, 0.3818], ["C", 0.0, 0.3333, 0.3818], ["H", 0.1667, 0.6667, 0.3573], ["H", 0.3333, 0.0, 0.3573], ["H", 0.1667, 0.1667, 0.3573], ["H", 0.3333, 0.5, 0.3573], ["H", 0.5, 0.8333, 0.3573], ["H", 0.5, 0.3333, 0.3573], ["H", 0.6667, 0.6667, 0.3573], ["H", 0.8333, 0.0, 0.3573], ["H", 0.6667, 0.1667, 0.3573], ["H", 0.8333, 0.5, 0.3573], ["H", 0.0, 0.8333, 0.3573], ["H", 0.0, 0.3333, 0.3573], ["Si", 0.9956, 0.4963, 0.0003], ["Si", 0.1625, 0.8308, 0.9982], ["Si", 0.9917, 0.9917, 0.9997], ["Si", 0.1629, 0.3312, 0.0002], ["Si", 0.3278, 0.6634, 0.9985], ["Si", 0.3255, 0.162, 0.9996], ["Si", 0.4954, 0.4972, 0.9996], ["Si", 0.6606, 0.8294, 0.0], ["Si", 0.4977, 0.9956, 0.9988], ["Si", 0.662, 0.3298, 0.001], ["Si", 0.8289, 0.6633, 0.0002], ["Si", 0.8327, 0.1647, 0.0003], ["C", 0.1625, 0.6654, 0.0138], ["C", 0.3304, 0.9976, 0.0124], ["C", 0.1616, 0.1624, 0.014], ["C", 0.3301, 0.4982, 0.0138], ["C", 0.4948, 0.8304, 0.0143], ["C", 0.4943, 0.3286, 0.0138], ["C", 0.6624, 0.6633, 0.0141], ["C", 0.8285, 0.9964, 0.0142], ["C", 0.6634, 0.1636, 0.0138], ["C", 0.8282, 0.4959, 0.0142], ["C", 0.9974, 0.829, 0.0143], ["C", 0.9976, 0.3314, 0.0147], ["Si", 0.1661, 0.6668, 0.0571], ["Si", 0.3326, 0.9992, 0.0569], ["Si", 0.1659, 0.1658, 0.0573], ["Si", 0.3329, 0.5001, 0.0571], ["Si", 0.4988, 0.8328, 0.0572], ["Si", 0.4986, 0.3323, 0.0574], ["Si", 0.6657, 0.6661, 0.0573], ["Si", 0.8325, 0.9993, 0.0574], ["Si", 0.666, 0.1657, 0.0574], ["Si", 0.8325, 0.4993, 0.0575], ["Si", 0.9999, 0.8324, 0.0573], ["Si", 0.9998, 0.3331, 0.0576], ["C", 0.1667, 0.5, 0.0718], ["C", 0.3333, 0.8333, 0.0718], ["C", 0.1667, 1.0, 0.0718], ["C", 0.3333, 0.3333, 0.0718], ["C", 0.5, 0.6667, 0.0718], ["C", 0.5, 0.1667, 0.0718], ["C", 0.6667, 0.5, 0.0718], ["C", 0.8333, 0.8333, 0.0718], ["C", 0.6667, 1.0, 0.0718], ["C", 0.8333, 0.3333, 0.0718], ["C", 0.0, 0.6667, 0.0718], ["C", 0.0, 0.1667, 0.0718], ["Si", 0.1667, 0.5, 0.1151], ["Si", 0.3333, 0.8333, 0.1151], ["Si", 0.1667, 1.0, 0.1151], ["Si", 0.3333, 0.3333, 0.1151], ["Si", 0.5, 0.6667, 0.1151], ["Si", 0.5, 0.1667, 0.1151], ["Si", 0.6667, 0.5, 0.1151], ["Si", 0.8333, 0.8333, 0.1151], ["Si", 0.6667, 1.0, 0.1151], ["Si", 0.8333, 0.3333, 0.1151], ["Si", 0.0, 0.6667, 0.1151], ["Si", 0.0, 0.1667, 0.1151], ["C", 0.1667, 0.6667, 0.1295], ["C", 0.3333, 0.0, 0.1295], ["C", 0.1667, 0.1667, 0.1295], ["C", 0.3333, 0.5, 0.1295], ["C", 0.5, 0.8333, 0.1295], ["C", 0.5, 0.3333, 0.1295], ["C", 0.6667, 0.6667, 0.1295], ["C", 0.8333, 0.0, 0.1295], ["C", 0.6667, 0.1667, 0.1295], ["C", 0.8333, 0.5, 0.1295], ["C", 0.0, 0.8333, 0.1295], ["C", 0.0, 0.3333, 0.1295], ["Si", 0.1667, 0.6667, 0.1727], ["Si", 0.3333, 0.0, 0.1727], ["Si", 0.1667, 0.1667, 0.1727], ["Si", 0.3333, 0.5, 0.1727], ["Si", 0.5, 0.8333, 0.1727], ["Si", 0.5, 0.3333, 0.1727], ["Si", 0.6667, 0.6667, 0.1727], ["Si", 0.8333, 0.0, 0.1727], ["Si", 0.6667, 0.1667, 0.1727], ["Si", 0.8333, 0.5, 0.1727], ["Si", 0.0, 0.8333, 0.1727], ["Si", 0.0, 0.3333, 0.1727], ["C", 1.0, 0.5, 0.1869], ["C", 0.1667, 0.8333, 0.1869], ["C", 0.0, 0.0, 0.1869], ["C", 0.1667, 0.3333, 0.1869], ["C", 0.3333, 0.6667, 0.1869], ["C", 0.3333, 0.1667, 0.1869], ["C", 0.5, 0.5, 0.1869], ["C", 0.6667, 0.8333, 0.1869], ["C", 0.5, 1.0, 0.1869], ["C", 0.6667, 0.3333, 0.1869], ["C", 0.8333, 0.6667, 0.1869], ["C", 0.8333, 0.1667, 0.1869], ["Si", 1.0, 0.5, 0.2302], ["Si", 0.1667, 0.8333, 0.2302], ["Si", 0.0, 0.0, 0.2302], ["Si", 0.1667, 0.3333, 0.2302], ["Si", 0.3333, 0.6667, 0.2302], ["Si", 0.3333, 0.1667, 0.2302], ["Si", 0.5, 0.5, 0.2302], ["Si", 0.6667, 0.8333, 0.2302], ["Si", 0.5, 1.0, 0.2302], ["Si", 0.6667, 0.3333, 0.2302], ["Si", 0.8333, 0.6667, 0.2302], ["Si", 0.8333, 0.1667, 0.2302], ["C", 0.1667, 0.6667, 0.2446], ["C", 0.3333, 0.0, 0.2446], ["C", 0.1667, 0.1667, 0.2446], ["C", 0.3333, 0.5, 0.2446], ["C", 0.5, 0.8333, 0.2446], ["C", 0.5, 0.3333, 0.2446], ["C", 0.6667, 0.6667, 0.2446], ["C", 0.8333, 0.0, 0.2446], ["C", 0.6667, 0.1667, 0.2446], ["C", 0.8333, 0.5, 0.2446], ["C", 0.0, 0.8333, 0.2446], ["C", 0.0, 0.3333, 0.2446], ["H", 0.1667, 0.6667, 0.2691], ["H", 0.3333, 0.0, 0.2691], ["H", 0.1667, 0.1667, 0.2691], ["H", 0.3333, 0.5, 0.2691], ["H", 0.5, 0.8333, 0.2691], ["H", 0.5, 0.3333, 0.2691], ["H", 0.6667, 0.6667, 0.2691], ["H", 0.8333, 0.0, 0.2691], ["H", 0.6667, 0.1667, 0.2691], ["H", 0.8333, 0.5, 0.2691], ["H", 0.0, 0.8333, 0.2691], ["H", 0.0, 0.3333, 0.2691], ["O", 0.5073, 0.4011, 0.7921], ["Hf", 0.3692, 0.502, 0.6943], ["Hf", 0.6966, 0.1827, 0.9347], ["Hf", 0.1404, 0.635, 0.9344], ["Hf", 0.324, 0.6705, 0.7555], ["Al", 0.6584, 0.7149, 0.7427], ["N", 0.9873, 0.9797, 0.961], ["Hf", 0.3041, 0.7473, 0.8681], ["O", 0.167, 0.8362, 0.9591], ["O", 0.9624, 0.6323, 0.7198], ["O", 0.3032, 0.606, 0.837], ["Hf", 0.1481, 0.8113, 0.7102], ["Hf", 0.4961, 0.8018, 0.9337], ["O", 0.7764, 0.4442, 0.7721], ["O", 0.1246, 0.7254, 0.8478], ["N", 0.8413, 0.1733, 0.6681], ["N", 0.0767, 0.2584, 0.8453], ["O", 0.8925, 0.0227, 0.7954], ["N", 0.1335, 0.6577, 0.7702], ["O", 0.1584, 0.3205, 0.9629], ["Hf", 0.0106, 0.9806, 0.762], ["O", 0.4918, 0.4791, 0.9623], ["N", 0.7659, 0.6087, 0.8427], ["N", 0.4892, 0.6838, 0.7231], ["O", 0.6748, 0.0894, 0.7959], ["N", 0.3341, 0.3296, 0.7237], ["N", 0.507, 0.0097, 0.6658], ["O", 0.9727, 0.6553, 0.9091], ["N", 0.1322, 0.5337, 0.8916], ["O", 0.3292, 0.1601, 0.6634], ["Hf", 0.5323, 0.0089, 0.7631], ["O", 0.5076, 0.503, 0.664], ["O", 0.4649, 0.9357, 0.8505], ["Al", 0.5876, 0.9252, 0.8222], ["O", 0.8298, 0.6633, 0.9631], ["O", 0.0039, 0.5071, 0.6631], ["Al", 0.4325, 0.3009, 0.8683], ["O", 0.018, 0.1688, 0.7202], ["N", 0.4298, 0.4593, 0.8489], ["N", 0.3213, 0.6681, 0.9594], ["O", 0.929, 0.9351, 0.8532], ["O", 0.4458, 0.6783, 0.8942], ["O", 0.4902, 0.1777, 0.7646], ["Hf", 0.4894, 0.8447, 0.693], ["O", 0.6449, 0.823, 0.963], ["Hf", 0.9591, 0.4777, 0.7535], ["Hf", 0.1474, 0.7891, 0.8039], ["O", 0.83, 0.6595, 0.6638], ["N", 0.5498, 0.2592, 0.84], ["Hf", 0.4694, 0.5947, 0.8119], ["O", 0.9983, 0.0146, 0.6661], ["O", 0.8708, 0.3921, 0.8322], ["N", 0.6314, 0.7874, 0.8407], ["O", 0.8223, 0.8751, 0.7332], ["O", 0.6398, 0.0003, 0.9077], ["O", 0.283, 0.1374, 0.847], ["Hf", 0.8185, 0.7977, 0.8176], ["O", 0.6687, 0.5663, 0.7263], ["O", 0.6745, 0.8535, 0.6666], ["Hf", 0.9255, 0.8022, 0.9302], ["O", 0.3121, 0.834, 0.9115], ["Hf", 0.1139, 0.1536, 0.9371], ["Hf", 0.4976, 0.3327, 0.9354], ["N", 0.7818, 0.3087, 0.8964], ["Hf", 0.6015, 0.1486, 0.8704], ["Hf", 0.0245, 0.3653, 0.6887], ["Hf", 0.9331, 0.5011, 0.8761], ["Hf", 0.2341, 0.4336, 0.8675], ["Hf", 0.3706, 0.1773, 0.8041], ["O", 0.5036, 0.9969, 0.9603], ["O", 0.2698, 0.2835, 0.8965], ["Hf", 0.6625, 0.1782, 0.6902], ["O", 0.9956, 0.4979, 0.9631], ["N", 0.4694, 0.8123, 0.7871], ["Hf", 0.835, 0.0044, 0.6968], ["O", 0.1696, 0.832, 0.6657], ["O", 0.3264, 0.9738, 0.7964], ["O", 0.3161, 0.4976, 0.7786], ["O", 0.3467, 0.8461, 0.7259], ["O", 0.967, 0.1056, 0.9026], ["N", 0.9918, 0.8277, 0.7901], ["N", 0.138, 0.9811, 0.724], ["Hf", 0.7795, 0.9591, 0.8824], ["O", 0.5985, 0.3059, 0.7114], ["O", 0.1419, 0.9895, 0.9103], ["Hf", 0.6144, 0.6262, 0.8751], ["Hf", 0.194, 0.1517, 0.6941], ["O", 0.8547, 0.359, 0.7141], ["Hf", 0.526, 0.3675, 0.7456], ["Hf", 0.9029, 0.2041, 0.8157], ["O", 0.194, 0.1698, 0.7795], ["Hf", 0.1704, 0.3277, 0.7544], ["O", 0.5659, 0.4365, 0.8966], ["O", 0.6988, 0.3516, 0.6606], ["O", 0.6484, 0.3184, 0.9619], ["Hf", 0.7787, 0.5114, 0.6953], ["O", 0.9908, 0.3213, 0.7759], ["O", 0.6597, 0.6916, 0.783], ["Al", 0.3012, 0.988, 0.9274], ["O", 0.3523, 0.6677, 0.6649], ["N", 0.7536, 0.7828, 0.9051], ["N", 0.1849, 0.3389, 0.6672], ["N", 0.1696, 0.4829, 0.7241], ["Hf", 0.7116, 0.4323, 0.8163], ["N", 0.6515, 0.0191, 0.7209], ["O", 0.3163, 0.1586, 0.9595], ["Hf", 0.1059, 0.1015, 0.8678], ["N", 0.4692, 0.1472, 0.9082], ["O", 0.8328, 0.1721, 0.9629], ["O", 0.7438, 0.0802, 0.8488]]}, "definitions": "The barrier for holes is the channel's valence edge less the insulator's, and that for electrons is the insulator's conduction edge less the channel's. By our own rule, the glass's valence edge passes over one filled level for every 20 anions, which in oxides usually puts it 0.2 to 0.7 eV under the highest, and with nitrogen can put it further. Its conduction edge passes over up to as many empty levels that are spread over fewer than ten atoms.", "run_times": ["r²SCAN and HSE06 on the channel's crystal (8 atoms): 8 s on 16 vCPUs (Intel Xeon).", "melt, quench and vibrations of the glass with PET-MAD, 6 runs (105 atoms): 884 to 3,028 s each on 4 vCPUs (AMD EPYC, Intel Xeon).", "r²SCAN relaxation of the glass in the DFT code, 6 runs (105 atoms): 165 to 512 s each on 16 vCPUs (AMD EPYC, Intel Xeon).", "levels of the glass in the DFT code, once with HSE06 and twice with dielectric-dependent PBE0, 6 runs (105 atoms): 536 to 952 s each on 16 vCPUs (AMD EPYC, Intel Xeon).", "melt and quench of the insulator on the channel with PET-MAD, 10 runs (278 atoms): 1,070 to 1,965 s each on 16 vCPUs (AMD EPYC, Intel Xeon).", "r²SCAN relaxation of the stack in the DFT code, 10 runs (374 atoms): 221 to 804 s each on 16 vCPUs (AMD EPYC, Intel Xeon)."]}